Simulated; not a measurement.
{"reaction": "Ir(hfac)(CO)2 + H2 → IrH(CO)2 + Hhfac", "what": "Exchange of hfac in dicarbonyl(hexafluoroacetylacetonato)iridium with H2, in the gas", "ligands": {"hfac": "hexafluoroacetylacetonato", "CO": "carbonyl"}, "about": "Each species is calculated as one uncharged molecule in vacuum, in its lowest form found, whatever its form in a real solid, liquid or vapour. Molecules are chosen to fill series, and some have never been made.", "series": ["Exchange of X in Ir(CO)2X with H2, in the gas"], "method": {"program": "The DFT code, in Gaussian basis sets, with all electrons and scalar relativity (X2C).", "structures": "Shapes, conformers and spins were searched with the learned potential OrbMol-v2. The lowest few of each spin were then relaxed in PBE0-D3(BJ), which also gave the harmonic vibrations. That used x2c-TZVPPall on C and H, and the energies' basis on other atoms.", "energies": "Single points on those structures, each with a search for lower electronic states, in x2c-TZVPPall (quadruple zeta from K on) with added diffuse functions, and with no counterpoise correction. Open shells are unrestricted, and so is a singlet where that lowers it. Each species has the spin that is lowest in ωB97M-V, which is the main method. ωB97M(2) is a double hybrid. Its second-order term can fail badly for a partly filled d shell, above all in the first row.", "CCSD(T)": "On restricted Hartree–Fock orbitals, in x2c-TZVPPall, plus MP2's change on going to x2c-QZVPPall with added diffuse functions. Hf to Hg instead have cc-pwCVTZ-PP and cc-pwCVQZ-PP, with core potentials. The valence is correlated, with any shells just under it, and the rest is frozen. It isn't extrapolated to a complete basis.", "thermal_terms": "An ideal gas at 1 bar, of rigid rotors with PBE0-D3(BJ)'s unscaled harmonic vibrations. The entropy of modes under about 100 cm⁻¹ is damped by Grimme's formula. Only one conformer counts, so entropies and free energies of floppy molecules are rough. All the methods share these terms, and the spin–orbit shift.", "charges_and_bond_orders": "Intrinsic charges and spin populations come from the DFT code's own form of intrinsic atomic orbitals, and bond orders are Wiberg–Mayer indices in similar orbitals.", "spin_orbit_coupling": "Its shift is that of self-consistent two-component PBE0, in a triple-zeta basis with spin–orbit core potentials on heavy atoms. A light degenerate radical has its first-order lowering instead, and a free F, Cl or Br atom has its hydride's shift plus that lowering (an atom's from the DFT code's built-in PBE atom)."}, "check_against_measurements": "This reaction counts as unchecked, as the check had too few cases like it. On 30 measured exchange enthalpies (nearly all the mean, per ligand, of replacing all of a centre's halides, methyls or hydrides with HF or water), ωB97M-V is off by a mean of 5 kJ/mol (11%), and passes the marks that were set beforehand.", "check_of_the_search": "Of 139 random reactions that were searched again, with 2.5 times the effort and other random starts, 0 of 263 species and 2 of 32 saddles came out over 4 kJ/mol lower. The largest fall in a barrier was 41 kJ/mol (13%). The reaction enthalpies moved by a mean of 0.1 kJ/mol (0.04%). That leaves out 1 whose repeat hadn't ended.", "products_less_reactants": {"enthalpy_at_298_K_kJ_per_mol": {"ωB97M-V": 186.7, "PBE0-D3(BJ)": 178.6, "r²SCAN-D4": 194.5, "ωB97M(2)": 205.1, "CCSD(T)": 194.0}, "agreement": "The 5 values agree on its sign. They span 27 kJ/mol, or 14% of ωB97M-V's.", "its_parts_kJ_per_mol": {"ωB97M-V electronic energy": 177.9, "spin–orbit shift": -1.9, "PBE0-D3(BJ) zero-point energy": 16.4, "heating to 298 K": -5.7}, "PBE0-D3(BJ)_entropy_at_298_K_J_per_mol_K": 93, "ωB97M-V_Gibbs_energy_at_1_bar_kJ_per_mol": {"298 K": 159, "500 K": 139, "700 K": 120}, "D3(BJ)_dispersion's_part_of_PBE0's_value_kJ_per_mol": 11.5}, "barrier": {"path": "One step, in the reactant's spin, in which one molecule of the co-reactant binds to the centre, and passes a hydrogen to the leaving ligand's donor atom. No other mechanism was searched, and one may be faster. Oxidative addition followed by reductive elimination, a common path on a centre with d electrons to spare, wasn't searched.", "search": "It's the lowest found in 16 tries with the learned potential OrbMol-v2, refined in ωB97M-V. Only the potential's own saddle, which lies close by, was followed downhill to both sides.", "check_against_measurements": "This kind of step is unchecked, as the check had no such case. A check on 9 measured activation energies (of β-hydride elimination from alkyls of B, Al and Ga, and of the decay of SiH4, Si2H6 and GeH4) missed its marks, as only 5 gave a saddle in PBE0. With ωB97M-V added for such saddles, 9 of the same cases give one, and ωB97M-V is off by a mean of 10 kJ/mol (6.3%), and most on Si2H6, whose saddle lies under its products. Its changes between like molecules are 83% off, and too few are clear for a verdict.", "notes": ["PBE0-D3(BJ) gave no saddle here that could be followed down to both sides, so for this barrier the structures and vibrations of the saddle and the reactants are ωB97M-V's.", "In enthalpy the saddle lies below the separate products, so parting those takes more than this barrier."], "from_the_separate_reactants_to_the_saddle_without_tunnelling": {"enthalpy_at_298_K_kJ_per_mol": {"ωB97M-V": 108.5, "PBE0-D3(BJ)": 95.0, "r²SCAN-D4": 102.8, "ωB97M(2)": 114.7, "CCSD(T)": 116.2}, "agreement": "The 5 values agree on its sign. They span 21 kJ/mol, or 20% of ωB97M-V's.", "its_parts_kJ_per_mol": {"ωB97M-V electronic energy": 106.5, "spin–orbit shift": -0.2, "ωB97M-V zero-point energy": 8.1, "heating to 298 K": -6.0}, "ωB97M-V_entropy_at_298_K_J_per_mol_K": -97, "ωB97M-V_Gibbs_energy_at_1_bar_kJ_per_mol": {"298 K": 137, "500 K": 159, "700 K": 182}, "D3(BJ)_dispersion's_part_of_PBE0's_value_kJ_per_mol": -4.6}, "saddle_in_ωB97M-V_with_PBE0's_charges_and_orders": {"imaginary_wavenumber_cm⁻¹": 844, "breaking": [{"bond": "H–H", "length_Å": 0.965, "order": 0.46}, {"bond": "Ir–O", "length_Å": 3.081, "order": 0.04}], "forming": [{"bond": "O–H", "length_Å": 1.354, "order": 0.28}, {"bond": "Ir–H", "length_Å": 1.707, "order": 0.3}], "moving_hydrogen's_intrinsic_charge_e": 0.2, "centre's_intrinsic_charge_e": 0.41, "atoms_Å": "Ir 0.000 0.000 0.000; F 2.094 2.752 -3.880; C 2.312 1.483 -4.248; F 3.610 1.361 -4.552; F 1.607 1.240 -5.352; C 1.869 0.544 -3.103; O 0.630 0.510 -2.972; C 2.876 -0.131 -2.402; C 2.711 -0.880 -1.249; C 3.924 -1.687 -0.741; F 4.247 -1.287 0.495; F 5.007 -1.551 -1.511; F 3.614 -2.986 -0.690; O 1.723 -1.028 -0.485; H 3.872 -0.070 -2.804; C -1.569 0.884 0.375; O -2.539 1.441 0.588; C 0.683 0.416 1.727; O 1.073 0.665 2.759; H -0.736 -0.506 -1.454; H -0.050 -0.022 -1.929"}}, "rates": {"method": "Transition-state theory for this one path, with no tunnelling or recrossing, for a free precursor molecule in 100 Pa of the co-reactant. It's capped where the step or its reverse would outrun the collisions of hard spheres 5 Å across. Oxidative addition followed by reductive elimination, a common path on a centre with d electrons to spare, wasn't searched. It's the forward rate alone, in the high-pressure limit, so a small molecule at a reactor's pressure can be far slower, and a surface far faster. The rates aren't checked against measurements, and an error of 10 kJ/mol changes one 8-fold at 300 °C. The methods share their entropies, whose error can be tenfold too, and isn't in the spread.", "200 °C": {"log10_of_the_rate_per_s": {"ωB97M-V": -9.1, "PBE0-D3(BJ)": -8.2, "r²SCAN-D4": -9.9, "ωB97M(2)": -11.1, "CCSD(T)": -9.9}, "spread_across_methods_in_powers_of_ten": 2.9, "in_ωB97M-V": {"set_by": "the products' parting", "ΔH_kJ_per_mol": 183, "log10_of_the_prefactor_of_exp(−ΔH/RT)_per_s": 11.1}}, "300 °C": {"log10_of_the_rate_per_s": {"ωB97M-V": -5.5, "PBE0-D3(BJ)": -4.8, "r²SCAN-D4": -6.2, "ωB97M(2)": -7.2, "CCSD(T)": -6.2}, "spread_across_methods_in_powers_of_ten": 2.4, "in_ωB97M-V": {"set_by": "the products' parting", "ΔH_kJ_per_mol": 181, "log10_of_the_prefactor_of_exp(−ΔH/RT)_per_s": 11.0}}, "400 °C": {"log10_of_the_rate_per_s": {"ωB97M-V": -3.7, "PBE0-D3(BJ)": -2.7, "r²SCAN-D4": -3.6, "ωB97M(2)": -4.5, "CCSD(T)": -4.3}, "spread_across_methods_in_powers_of_ten": 1.8, "in_ωB97M-V": {"set_by": "the saddle", "ΔH_kJ_per_mol": 105, "log10_of_the_prefactor_of_exp(−ΔH/RT)_per_s": 4.4}}}, "species": [{"species": "Ir(hfac)(CO)2", "name": "dicarbonyl(hexafluoroacetylacetonato)iridium", "formula": "C7HF6IrO4", "spin": "singlet", "spins_tried": ["singlet", "triplet"], "starts_relaxed": {"by the learned potential": 30, "by DFT, until clearly higher": 6}, "in_PBE0-D3(BJ)": {"bonds_to_the_centre": [{"ligand": "hfac", "count": 1, "binds": "by 2 of its 2 possible donor atoms", "distances_Å": {"Ir–O": [2.032, 2.032]}, "sum_of_those_bonds'_orders": 0.65, "ligand's_intrinsic_charge_e": -0.54}, {"ligand": "CO", "count": 2, "distances_Å": {"Ir–C": 1.835}, "bond_order": 1.14, "relaxed_force_constant_N_per_m": 443, "ligand's_intrinsic_charge_e": 0.0}], "angles_degrees": {"C–Ir–C": [89], "C–Ir–O": [92, 179], "O–Ir–O": [88]}, "centre's_charge_e": {"intrinsic": 0.53, "Bader": 0.84}, "dipole_moment_D": 0.81, "highest_filled_level_eV": -7.57, "orbital_gap_eV": 4.36, "zero_point_energy_kJ_per_mol": 226.3, "entropy_at_298_K_J_per_mol_K": 555, "strongest_harmonic_infrared_bands_[cm⁻¹,km/mol]": [[1207, 485], [1246, 492], [1282, 448], [2123, 959], [2188, 912]], "atoms_Å": "Ir 0.000 0.000 0.000; F 2.287 -4.423 1.947; C 1.753 -3.242 2.256; F 2.674 -2.526 2.896; F 0.735 -3.452 3.087; C 1.267 -2.484 1.013; O 0.779 -1.359 1.294; C 1.396 -3.074 -0.236; C 0.964 -2.438 -1.390; C 1.134 -3.140 -2.743; F 1.682 -4.348 -2.617; F -0.049 -3.282 -3.336; F 1.916 -2.413 -3.538; O 0.426 -1.306 -1.498; H 1.842 -4.052 -0.311; C -0.375 1.166 1.367; O -0.605 1.885 2.220; C -0.700 1.215 -1.185; O -1.133 1.965 -1.925"}}, {"species": "H2", "name": "hydrogen", "formula": "H2", "smiles": "[H][H]", "spin": "singlet"}, {"species": "IrH(CO)2", "name": "dicarbonylhydridoiridium", "formula": "C2HIrO2", "spin": "singlet", "spins_tried": ["singlet", "triplet"], "starts_relaxed": {"by the learned potential": 22, "by DFT, until clearly higher": 12}, "in_PBE0-D3(BJ)": {"bonds_to_the_centre": [{"ligand": "H", "count": 1, "distances_Å": {"Ir–H": 1.532}, "bond_order": 0.92, "relaxed_force_constant_N_per_m": 354, "ligand's_intrinsic_charge_e": 0.03}, {"ligand": "CO", "count": 2, "distances_Å": {"Ir–C": 1.883}, "bond_order": 0.99, "relaxed_force_constant_N_per_m": 315, "ligand's_intrinsic_charge_e": -0.09}], "angles_degrees": {"C–Ir–C": [151], "C–Ir–H": [86]}, "centre's_charge_e": {"intrinsic": 0.15, "Bader": 0.32}, "dipole_moment_D": 1.38, "highest_filled_level_eV": -6.93, "orbital_gap_eV": 3.9, "zero_point_energy_kJ_per_mol": 64.1, "entropy_at_298_K_J_per_mol_K": 331, "strongest_harmonic_infrared_bands_[cm⁻¹,km/mol]": [[225, 9], [449, 90], [621, 12], [2084, 2052], [2175, 106]], "atoms_Å": "Ir 0.000 0.000 0.000; H 0.226 -1.398 -0.582; C -1.836 -0.409 -0.095; O -2.920 -0.657 -0.347; C 1.637 0.451 -0.815; O 2.534 0.694 -1.476"}}, {"species": "Hhfac", "name": "hexafluoroacetylacetone (enol)", "formula": "C5H2F6O2", "smiles": "O=C(/C=C(\\O)C(F)(F)F)C(F)(F)F", "spin": "singlet"}], "run_times": ["search over shapes, conformers and spins, with the learned potential OrbMol-v2, 4 runs (2 to 19 atoms): 10 to 124 s each on 4 vCPUs (AMD EPYC, Intel Xeon).", "PBE0-D3(BJ) relaxations and vibrations, in the DFT code (19 atoms): 1,251 s on 16 vCPUs (AMD EPYC).", "single points in four functionals, with PBE0's charges and bond orders, in the DFT code, 3 runs (19 to 21 atoms): 157 to 179 s each on 16 vCPUs (AMD EPYC).", "PBE0-D3(BJ) relaxations and vibrations, in the DFT code, 2 runs (2 to 6 atoms): 3 to 1,469 s each on 4 vCPUs (AMD EPYC).", "single points in four functionals, with PBE0's charges and bond orders, in the DFT code, 3 runs (2 to 6 atoms): 7 to 126 s each on 4 vCPUs (AMD EPYC).", "PBE0-D3(BJ) relaxations and vibrations, in the DFT code (15 atoms): 81 s on 8 vCPUs (AMD EPYC).", "single points in four functionals, with PBE0's charges and bond orders, in the DFT code (15 atoms): 58 s on 8 vCPUs (AMD EPYC).", "PBE0 single points without and with spin–orbit coupling, in the DFT code, 4 runs (15 to 21 atoms): 8 to 38 s each on 8 vCPUs (AMD EPYC).", "CCSD(T) in a triple-zeta basis, and MP2 in a quadruple-zeta one, in the DFT code, 3 runs (19 to 21 atoms): 62 to 76 s each on one H200.", "PBE0 single points without and with spin–orbit coupling, in the DFT code, 3 runs (2 to 6 atoms): 3 to 8 s each on 4 vCPUs (AMD EPYC).", "CCSD(T) in a triple-zeta basis, and MP2 in a quadruple-zeta one, in the DFT code, 2 runs (2 atoms): 3 s each on 4 vCPUs (AMD EPYC).", "CCSD(T) in a triple-zeta basis, and MP2 in a quadruple-zeta one, in the DFT code (6 atoms): 34 s on 8 vCPUs (AMD EPYC).", "CCSD(T) in a triple-zeta basis, and MP2 in a quadruple-zeta one, in the DFT code (15 atoms): 618 s on 16 vCPUs (AMD EPYC).", "search for the saddle point, with the learned potential OrbMol-v2 (21 atoms): 271 s on 4 vCPUs (AMD EPYC).", "PBE0-D3(BJ) saddle search and vibrations, in the DFT code (21 atoms): 266 s on 16 vCPUs (AMD EPYC).", "ωB97M-V saddle search, relaxations and vibrations, in the DFT code (21 atoms): 556 s on 32 vCPUs (AMD EPYC)."]}